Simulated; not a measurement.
{"formula": "Ca3Cu4Al4", "space_group": "I-43m", "property": "optical response and colour of a metal", "method": {"name": "r²SCAN", "program": "dft", "known_error": "In our tests on 21 metals, its reflectance near 633 nm missed the measured one by 4 percentage points in the median, but by 19 to 28 in copper, TiN and AuAl₂, and in an earlier test by 38 in VN."}, "notes": ["The spectrum is that of independent particles, without local fields or spin–orbit coupling. The free electrons' damping isn't calculated, but taken as 0.1 eV. The transitions between bands are smeared by 0.1 eV, and their lifetimes, which would smooth peaks and dips, are left out.", "A reflectance is a flat surface's at normal incidence, and the colour is that of its mirror reflection in daylight. They and ε are means over polarisations. The film is free-standing and has that mean ε, and the sunlight is AM1.5G. The sphere is far smaller than the wavelength, and a value for a range is a mean over photon energy.", "r²SCAN puts the filled d bands of Cu too high, so any transitions from them begin too low, in a true metal by some tenths of an eV.", "The lowest plasmon is taken as the first energy at which ε₁ rises through zero with an ε₂ under 2, or under 5 if that zero is sharp. The strongest peak of energy loss can lie far higher. Over 8 eV ε₁ often grazes zero, so the plasmon can be many eV wide, and another zero could have counted. Its energy hasn't been tested against measurement."], "structure": {"cell": {"a": 7.598}, "sites": [["Ca", "6b", 0, 0.5, 0.5], ["Cu", "8c", 0.189, 0.189, 0.189], ["Al", "8c", 0.3697, 0.3697, 0.3697]], "relaxed_in": "r²SCAN", "starting_structure": "a calculated one from the Alexandria database"}, "values": {"unscreened_plasma_energy_of_free_electrons_eV": 2.96, "lowest_plasmon_eV": 11.67, "interband_onset_eV": null, "reflectance_percent": {"450 nm": 59, "550 nm": 62, "633 nm": 64, "650 nm": 65}, "permittivity_at_633_nm": {"ε1": -9.4, "ε2": 21}, "interband_ε2": {"0.5 eV": 24, "0.75 eV": 59, "1 eV": 53, "1.25 eV": 25, "1.5 eV": 31, "2 eV": 20, "3 eV": 8.0, "5 eV": 4.5}, "plasmonic_quality_−ε1/ε2_at_633_nm": 0.45, "colour_CIELAB": {"L*": 83, "a*": -1, "b*": 3, "C*": 3}, "sunlight_absorbed_by_an_opaque_piece_percent": 38, "daylight_through_a_10_nm_film_percent": 24, "absorption_of_a_small_sphere_in_water_um2_per_um3": {"400 to 700 nm": 21, "700 to 1350 nm": 4.5}, "mean_interband_ε2_from_800_to_2500_nm": 40}, "ground_state": {"method": "r²SCAN", "program": "dft", "energy_above_hull_meV_per_atom": 64, "magnetic_order": "none"}, "notes_on_the_results": {"notes": ["The mean ε₁ first rises through zero at 0.49 eV, but with an ε₂ of 31 that is too damped to count as a plasmon. The lowest zero that is sharp, or has little loss, is the plasmon at 11.67 eV.", "Up to 8 eV, the mean ε₂ of the transitions between bands has a local peak of 74 at 0.9 eV. It is already over 1 at 0.3 eV, the lowest energy that is looked at, so no onset is given. A clear window, in which it stays under 1 just above the plasmon, is looked for only where the plasmon lies under 5 eV.", "The absorption of a small sphere of it in water has no strong, clear peak between 0.5 and 5 eV, but rises to 117 μm² per μm³ by 5 eV. The sphere's plasmon needs ε₁ near −3.5 and a small ε₂."]}, "run_times": {"this_property": ["r²SCAN single point with independent-particle optics (11 atoms, 7×7×7 k-mesh, 140 bands, k·p interpolation between the k-points): 54 s on 4 vCPUs (AMD EPYC)."]}}